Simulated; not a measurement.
{"formula": "Sc6Mg2CO", "space_group": "Fm-3m", "property": "plasma frequency and Fermi velocity", "method": {"name": "r²SCAN", "program": "The DFT code and BoltzTraP2 26.3.1", "known_error": "In our tests on 28 metals, its plasma frequencies missed the measured ones by 13% in the median and were mostly too high, most of all in the magnets Fe and FeSn, at 1.7 and 2.6 times the measured."}, "notes": ["BoltzTraP2 interpolated the bands from 104 irreducible k-points. The sums over the Fermi surface are at 300 K, without spin–orbit coupling. The plasma frequency is Drude's, unscreened. All electrons are taken to have one mean free path λ, which isn't calculated. Correlations that make electrons heavier are left out."], "structure": {"cell": {"a": 9.099}, "sites": [["Sc", "24e", 0.2487, 0, 0], ["Mg", "8c", 0.25, 0.25, 0.25], ["C", "4a", 0, 0, 0], ["O", "4b", 0.5, 0.5, 0.5]], "relaxed_in": "r²SCAN", "starting_structure": "a calculated one from the Alexandria database"}, "values": {"plasma_frequency_eV": 1.22, "rms_fermi_velocity_1e5_m_per_s": 1.13, "resistivity_times_mean_free_path_1e-16_ohm_m2": 45.2}, "ground_state": {"method": "r²SCAN", "program": "dft", "energy_above_hull_meV_per_atom": 0, "magnetic_order": "none"}, "notes_on_the_results": {"notes": ["On their own k-mesh, these sums have 0.83 states per eV and atom at the Fermi level."]}, "run_times": {"this_property": ["r²SCAN single point with band energies, 3 runs (10 atoms, 6×6×6 k-mesh): from 8 s (bands at 20 k-points) to 17 s (bands at 104 k-points) on 4 vCPUs (AMD EPYC), summing to 37 s.", "r²SCAN single point with band energies, 2 runs (10 atoms, 6×6×6 k-mesh, bands at 320 k-points): 9 to 14 s each on 16 vCPUs (AMD EPYC).", "BoltzTraP2, band interpolation and Boltzmann transport, 3 runs (10 atoms, 6 bands): from 2 s (20 irreducible k-points) to 3 s (104 irreducible k-points) on 4 vCPUs (AMD EPYC), summing to 7 s.", "Together these used 9.1 vCPU-minutes."]}}